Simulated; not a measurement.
{"formula": "Mg2Al2Te5", "space_group": "P-3m1", "property": "band gap under pressure", "method": {"name": "r²SCAN+rVV10, from cells of slightly less and more volume with the shape and atoms relaxed, at 0 K", "program": "dft", "known_error": "In our tests of r²SCAN on nine mostly stiff crystals without moments, the gap's dE/d ln V was on average 1.0 eV from the measured one and its dE/dP 7 meV per GPa, though a soft crystal's error per GPa can be many times that."}, "notes": ["Its molecules, chains or layers are only weakly bound to one another, so the modulus, and any slope per GPa, is rough.", "The slopes leave out spin–orbit coupling, which can change them.", "The remaining notes are on the crystal's structure and ground state.", "Without spin–orbit coupling, a narrow gap in r²SCAN+rVV10 of a compound of Sb, Te, Hg or Tl can be too wide as well as too narrow.", "With spin–orbit coupling a gap in r²SCAN+rVV10 is usually too narrow, so it needn't be nearer the real one than the gap without."], "structure": {"cell": {"a": 4.215, "c": 17.465}, "sites": [["Mg", "2d", "1/3", "2/3", 0.099], ["Al", "2d", "1/3", "2/3", 0.6697], ["Te", "1a", 0, 0, 0], ["Te", "2d", "1/3", "2/3", 0.3978], ["Te", "2d", "1/3", "2/3", 0.8139]], "relaxed_in": "r²SCAN+rVV10", "starting_structure": "a calculated one from the Alexandria database"}, "values": {"gap_slope_with_pressure_meV_per_GPa": -62.5, "gap_slope_with_log_volume_eV": 1.9, "least_direct_gap_slope_with_log_volume_eV": -3.25, "hydrostatic_bulk_modulus_GPa": 30.4}, "ground_state": {"method": "r²SCAN+rVV10", "program": "dft", "energy_above_hull_meV_per_atom": 32, "band_gap_eV": 1.12, "band_gap_with_spin_orbit_eV": 0.86, "magnetic_order": "none"}, "notes_on_the_results": {"notes": ["With 2% less and more volume (steps of 0.02 in ln V), and the shape and atoms relaxed, the pressure changes by +0.68 and −0.54 GPa, which is a bulk modulus of 30.4 GPa. Each 1% of volume changes a by 0.24% and c by 0.52%.", "The r²SCAN+rVV10 gap changes by −37 meV when squeezed and by +39 meV when stretched, so dE/d ln V is 1.90 eV and dE/dP is −62.5 meV per GPa.", "The least direct gap changes by +68 meV when squeezed and by −62 meV when stretched, so its dE/d ln V is −3.25 eV and its dE/dP is 107.1 meV per GPa."]}, "run_times": {"this_property": ["r²SCAN+rVV10 relaxation in a fixed cell, 7 runs (9 atoms, 225 k-points): from 7 s (3 steps) to 16 s (5 steps) on 16 vCPUs (AMD EPYC), summing to 82 s.", "r²SCAN+rVV10 single point with band energies, 3 runs (9 atoms, 36 k-points): from 10 s (bands at 28 k-points) to 11 s (bands at 29 k-points) on 4 vCPUs (AMD EPYC), summing to 32 s.", "Together these used 24 vCPU-minutes."]}}